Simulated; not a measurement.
{"film": "amorphous Ga–Zn oxide (Ga:Zn = 1:2)", "defect": "one F in place of an O", "series": "F atoms in place of O in amorphous Ga–Zn oxide (Ga:Zn = 1:2), from site to site", "method": "Plane-wave PAW DFT in our DFT code, at the one k-point (¼, ¼, ¼) and at the film's own fixed lattice. r²SCAN found the structures, with the middle of a smooth cutoff at 330 eV in the searches and then at 540 eV. HSE06, DD-PBE0 and HISS are single points at those structures, at 510 eV. DD-PBE0 has 1/ε∞ = 0.302 of exact exchange, by the film's calculated ε∞, and HISS is a double range-separated hybrid. An even number of electrons was relaxed without spin, and then tested for a lower magnetic state in r²SCAN, but not in the hybrids. \"HSE06, relaxed\" is no single point, but has each structure converged again in HSE06. At each charge DFT relaxed starting structures about the site. Where a first round of those gave a form of the wanted sort, with an even number of electrons, a learned potential proposed more. The lowest form of that sort was taken, which needn't be the lowest in the cell. Where hops were searched, it then settled, step by step, into any lower minimum that it reaches with its charge kept, either over less than 0.2 eV or, if that minimum is no hop away, by a way no higher than its lowest hop. The film wasn't annealed about it. At +1 it's the ion F⁻ at the chosen O's site, or within 2.5 Å of it. At −1, r²SCAN searched for a form that traps two further electrons on metals, of which one lies within 4.2 Å of that site or of the ion. Where there is none, or the level (+1/−1) lies over the conduction edge, it's a shallow donor as far as this search shows, and any such trap is at most metastable. Its starts had the ion at or beside its site, so that form and level are for an ion that has had no time to diffuse away. Parting into a neutral vacancy and a distant ion is often lower, and is estimated apart, where both were calculated. That adds the vacancy's formation energy to that of the added ion that is its cell's lowest in r²SCAN, with no interaction or barrier. Charge 0 wasn't searched, since all three traps of one electron that we tested gave it to the band in a larger cell. A formation energy has the Fermi level at the same method's conduction edge, counts F from ½F₂ and O from ½O₂ at rest, and has Kumagai and Oba's correction for a charge's images. A level (q/q′) is the Fermi level at which those charges' lowest forms tie. Unless they say otherwise, levels are counted from the same method's conduction edge in the perfect cell, with its atoms at rest, so a positive one is in the band. The valence edge is that cell's highest filled level, and a level under it means that the holes would rather be in the band. Two charges' forms may lie at different places, and what is calculated from both then includes the energy of that move. The edges are from a 2×2×2 mesh through Γ. Electrons that spread over more than a quarter of the atoms are the band's, and give no value. Atoms' charges and spins, lengths and harmonic wavenumbers are r²SCAN's, the last with all but the defect's own atoms held. A free energy adds the ideal gases, those atoms' modes and an O₂'s spin states, less the chosen O's three modes for each O of the film that those atoms include or replace, and no other change in the film's vibrations or edges. To see whether the glass itself had relaxed, each of r²SCAN's forms was undone and relaxed, which can miss a gain. A form one hop away wasn't, and may include one. It's the end of a hop that was recorded, and others may end lower. In, Ga and Zn count as bonded to O, F or N within 2.65, 2.35 and 2.5 Å, and to Cl within 0.35 more. Two anions are bonded within 2.1 Å, or 2.3 with Cl. A metal's count of O leaves out an added O₂. Its bond to O is broken or made if it passes that length by 0.15 Å on both sides. Coordinates are in Å from the middle of the defect's anions, or from the O that has most of a lone hole, as are a form's distances to the chosen site and to other forms. The film's change leaves out any atom that is added or taken out, with its bonds.", "film's_making": "The film is modelled by 7 cubic, periodic and stoichiometric cells of 156 atoms, with no surface and no hydrogen of their own. A learned potential cooled each from a melt, at 30 K/ps from 1,900 to 700 K, at no pressure. Most compositions were cooled more slowly, but those like this one then tend to crystallise. 1 more of this film's cells was dropped for beginning to crystallise. r²SCAN relaxed the cells to zero pressure, though a cube keeps a shear stress of about 1 GPa, and aged them: it put a vacancy (neutral, and +2) or a proton at each O, or a hydride beside each metal atom, relaxed, undid that and relaxed again, and kept any form that was over 0.04 eV lower with no O–O or metal–metal bond. A wider search can still find lower ones. A sputtered or ALD film isn't made so, and its structure may differ.", "known_errors": "At 30 sites of ten such defects in three compositions, r²SCAN's search was repeated with up to twice the starts and other random shakes. Of their 55 forms, 51 kept their energy within 0.05 eV. The other four differed by 0.3 to 0.5 eV (20 to 35% of r²SCAN's mean gap), two each way, so a search can miss a lower form. The two that fell were among the five traps beside F or Cl, so the level (+1/−1) may well be too high, there by 0.15 eV. In cells four times as large, relaxed again in r²SCAN at the lower cutoff and with no new search, 55 formation energies moved by 0.13 eV, and 39 levels by 0.12 (root mean squares; both about 9% of that gap). Those of charged added O, of two holes and of two trapped electrons moved by up to 0.5. At the same structures, 16 r²SCAN levels differed in VASP by 0.04 eV, and 47 formation energies by 0.08 (root mean squares; 3 and 6% of that gap). From each method's conduction edge, 27 two-electron levels of added O, and of N, F or Cl in an O's place, lay on average 0.60 eV higher in r²SCAN than in the RPA with G₀W₀'s edge, and 0.42 higher in HSE06 (20 and 14% of G₀W₀'s gap). DD-PBE0's and HISS's differed from the RPA's by 2 and 4% of it (root mean squares).", "lab_check": "No energy or level of this defect in an amorphous film was compared with a measurement, so those and their trends with composition are unchecked. In crystals, the enthalpies of making ZnF₂ and GaF₃ from their metals' oxides and F₂, with O₂ given off, were compared with measured ones, at 298 K and with r²SCAN's harmonic modes. HSE06's were 2.5% off (0.05 eV for each F; a root mean square), within our bar of 0.2 eV, r²SCAN's and DD-PBE0's 3%, and HISS's 6%. In crystalline In₂O₃ and ZnO, r²SCAN's search found no form that traps further electrons. That agrees with measured films of In₂O₃ and (Mg,Zn)O, in which F is a shallow donor, though most of their F gives no carrier. HSE06's gap of amorphous InGaZnO₄ is 21% under measured ones, and DD-PBE0's and HISS's are 8 to 9% over.", "cell": {"atoms": "Ga24 Zn48 O84", "side_Å": 12.56, "film's_density_g/cm³": 5.14}, "site": "cell 4, site 120 (Zn4), an O that was chosen at random, apart from its cell's others", "that_O_in_the_perfect_film": {"its_metals_(and_how_many_O_each_has)": "Zn at 1.96 Å (4 O), Zn at 1.97 Å (4 O), Zn at 1.99 Å (5 O), Zn at 2.00 Å (4 O)", "Bader_charge_e": -1.29, "electron's_potential_energy_over_the_mean_at_O_eV": 0.22, "atoms_within_3.5_Å_of_it_xyz": "O 0.00 0.00 0.00; Zn -1.05 -1.44 0.82; Zn 0.19 1.52 1.23; Zn 1.86 -0.69 -0.10; Zn -0.43 -0.86 -1.76; O 2.20 0.09 1.70; O -1.79 2.16 0.58; O -1.64 -2.20 -0.83; O 1.29 -1.92 -1.74; Zn 1.07 -1.41 2.63; Zn -2.04 2.00 -1.48; O -2.95 -0.78 1.13; O 1.74 -2.55 1.13; O 1.58 2.83 0.68; O -0.30 2.54 -2.20; O -0.85 -1.92 2.65; O 3.18 0.35 -1.19; O -1.48 -0.01 -3.09"}, "cell's_gap_eV": {"r²SCAN": 1.69, "HSE06": 2.92, "DD-PBE0": 4.14, "HISS": 3.82, "HSE06, relaxed": 2.95}, "calculated_static_permittivity_in_the_correction": 10.6, "charges": [{"charge": "+1", "starting_structures": "26", "it_is": "a fluoride ion", "its_anions": [{"atom": "F", "its_metals_(and_how_many_O_each_has)": "Zn at 2.14 Å (4 O), Zn at 2.16 Å (3 O), Zn at 2.17 Å (4 O), Zn at 2.24 Å (3 O)", "Bader_charge_e": -0.81}], "from_the_chosen_site_Å": 0.04, "film's_change": {"furthest_move": "Zn by 0.30 Å"}, "atoms_within_3.5_Å_xyz": "F 0.00 0.00 0.00; Zn 0.28 1.64 1.34; Zn -1.11 -1.68 0.80; Zn 2.02 -0.78 -0.11; Zn -0.31 -1.03 -1.97; O 2.13 0.11 1.64; O -1.68 2.13 0.61; O -1.49 -2.18 -0.91; O 1.39 -1.89 -1.71; Zn -1.99 1.96 -1.48; Zn 1.08 -1.40 2.66; O -2.89 -0.80 1.13; O 1.74 -2.54 1.17; O -0.25 2.54 -2.18; O -0.82 -1.91 2.63; O 1.64 2.84 0.69; O -1.44 0.02 -3.06; O 3.23 0.39 -1.17; Ga -3.17 1.05 0.99", "its_own_atoms'_wavenumbers_cm⁻¹": [293, 268, 194], "formation_energy_eV": {"r²SCAN": -0.7, "HSE06": -0.4, "DD-PBE0": 0.09, "HISS": -0.07, "HSE06, relaxed": -0.39}, "of_which_the_images'_correction_in_r²SCAN_eV": 0.15, "to_add_for_a_free_energy_eV": {"against": "1 bar of F₂ and 0.2 bar of O₂", "100 °C": -0.08, "400 °C": -0.15}}, {"charge": "−1", "starting_structures": "43, of which 27 shared their charge with a band, or had no bond to hold it", "it_is": "a fluoride ion, with two electrons trapped near it", "its_anions": [{"atom": "F", "its_metals_(and_how_many_O_each_has)": "Zn at 2.08 Å (4 O), Zn at 2.08 Å (3 O), Zn at 2.12 Å (3 O)", "Bader_charge_e": -0.81}], "trapped_electrons": {"of_the_highest_filled_level": "Zn with 3 O has 21% (and gains 0.62 e), Zn with 3 O has 20% (and gains 0.48 e)", "closest_of_those_metals": "Zn–Zn at 2.35 Å, against 2.79 in the perfect film"}, "from_the_chosen_site_Å": 0.77, "film's_change": {"furthest_move": "O by 1.55 Å", "move_over_0.5_Å": "2 O and 1 Zn", "bonds_broken": "2 Zn–O", "bonds_made": "1 Ga–O and 2 Zn–O"}, "atoms_within_3.5_Å_xyz": "F 0.00 0.00 0.00; Zn 1.62 -1.25 0.36; Zn -0.69 -1.44 -1.34; Zn -0.21 1.15 1.76; O -0.54 2.14 -1.77; O -2.02 1.71 1.04; O 1.04 -2.35 -1.29; Zn -1.30 -1.99 1.62; O 2.06 -0.31 2.04; O 1.25 2.35 1.23; Zn -2.26 1.60 -1.09; O 2.97 -0.20 -0.70; O -1.77 -0.45 -2.57; O -1.76 -2.62 -0.19; Zn 0.81 2.98 -0.77; Zn 2.85 1.36 0.66; Zn 0.42 -1.22 3.03; Ga 2.59 0.80 -2.20", "its_own_atoms'_wavenumbers_cm⁻¹": [318, 280, 174], "trapped_electrons'_Kohn–Sham_level_from_the_conduction_edge_eV": {"r²SCAN": -0.58, "HSE06": -1.27, "DD-PBE0": -2.32, "HISS": -1.79, "HSE06, relaxed": -1.29}, "formation_energy_eV": {"r²SCAN": 0.57, "HSE06": 0.37, "DD-PBE0": -0.12, "HISS": 0.11, "HSE06, relaxed": 0.36}, "of_which_the_images'_correction_in_r²SCAN_eV": 0.1, "to_add_for_a_free_energy_eV": {"against": "1 bar of F₂ and 0.2 bar of O₂", "100 °C": -0.08}}], "between_the_charges'_forms_in_r²SCAN_Å": {"+1 and −1": 0.8}, "levels_from_the_conduction_edge_eV": {"(+1/−1)": {"r²SCAN": 0.63, "HSE06": 0.39, "DD-PBE0": -0.11, "HISS": 0.09, "HSE06, relaxed": 0.37}}, "stablest_of_these_charges_at_the_conduction_edge,_before_any_hop": {"r²SCAN": "+1", "HSE06": "+1", "DD-PBE0": "−1", "HISS": "+1", "HSE06, relaxed": "+1"}, "those_methods_agree_on_it": false, "formation_energy_of_this_site's_bare_vacancy,_before_any_settling_elsewhere,_by_charge_eV": {"+2": {"r²SCAN": 4.19, "HSE06": 4.56, "DD-PBE0": 5.62, "HISS": 5.44, "HSE06, relaxed": 4.59}, "0": {"r²SCAN": 3.82, "HSE06": 3.67, "DD-PBE0": 3.79, "HISS": 4.12, "HSE06, relaxed": 3.66}}, "energy_of_filling_it_from_½F₂,_with_electrons_at_the_conduction_edge_eV": {"from charge 0 to +1": {"r²SCAN": -4.52, "HSE06": -4.07, "DD-PBE0": -3.7, "HISS": -4.18, "HSE06, relaxed": -4.05}, "from charge +2 to +1": {"r²SCAN": -4.9, "HSE06": -4.96, "DD-PBE0": -5.52, "HISS": -5.5, "HSE06, relaxed": -4.98}}, "if_it_parts_into_that_vacancy_and_a_distant_ion": {"added_ions_compared_in_this_cell": 2, "formation_energy_of_the_lowest_at_−1_eV": {"r²SCAN": -3.46, "HSE06": -3.55, "DD-PBE0": -4.14, "HISS": -4.22, "HSE06, relaxed": -3.56}, "its_sum_with_the_neutral_vacancy's_eV": {"r²SCAN": 0.36, "HSE06": 0.12, "DD-PBE0": -0.34, "HISS": -0.1, "HSE06, relaxed": 0.1}, "that_sum_over_the_searched_form_at_−1_eV": {"r²SCAN": -0.21, "HSE06": -0.25, "DD-PBE0": -0.22, "HISS": -0.21, "HSE06, relaxed": -0.25}, "level_(+1/−1)_with_that_sum,_from_the_conduction_edge_eV": {"r²SCAN": 0.53, "HSE06": 0.26, "DD-PBE0": -0.22, "HISS": -0.02, "HSE06, relaxed": 0.24}}, "notes": ["In r²SCAN, HSE06, HISS and relaxed HSE06 it's a shallow donor here, unless the ion can leave its site behind, and this form at −1 is at most metastable."], "note_on_the_runs": "A run of rough relaxations has up to four, with the time of all and the steps of the longest.", "run_times": ["rough r²SCAN relaxations of a search, in our DFT code, 23 runs (156 atoms): 64 to 1,987 s each on 4 vCPUs (AMD EPYC, Intel Xeon).", "relaxations with a learned potential, and not DFT (156 atoms): 5 s on one shared H100.", "r²SCAN relaxation and single point, in our DFT code, 3 runs (156 atoms): 241 to 762 s each on 8 vCPUs (Intel Xeon).", "single points in HSE06, DD-PBE0, HISS, with the search for lower states, in our DFT code, 3 runs (156 atoms): 36 to 39 s each on one H100.", "HSE06 relaxation and single point, in our DFT code, 3 runs (156 atoms): 19 to 22 s each on one H100.", "r²SCAN force constants by finite differences, in our DFT code, 3 runs (156 atoms): 165 to 416 s each on 8 vCPUs (AMD EPYC, Intel Xeon).", "the molecule F₂ in each method, with its modes, in our DFT code (2 atoms): 195 s on 8 vCPUs (AMD EPYC).", "the molecule O₂ in each method, in our DFT code (2 atoms): 43 s on one H200.", "single points in r²SCAN, HSE06, DD-PBE0, HISS, with the search for lower states, in our DFT code (156 atoms): 116 s on one H100.", "single points in HSE06, with the search for lower states, in our DFT code (156 atoms): 33 s on one H100."]}